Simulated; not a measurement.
{"formula": "BiSiTe3", "space_group": "R-3", "property": "point defect", "of": {"defect": "interstitial H"}, "method": {"name": "HSE06 supercell at one k-point, with the atoms held where r²SCAN+rVV10 left them after a search in PBEsol, and corrected for its size", "program": "VASP 6.6.1, with our DFT code for the band gap and the permittivities, and pydefect 0.10.1 for the correction", "known_error": "Hydrogen's levels were 0.09 eV from measured ones on average in eight semiconductors."}, "notes": ["Charges from +1 to −1 were calculated, in a supercell of 50 atoms whose images lie 11.1 Å apart. There, at one mean-value k-point, away from Γ, VASP relaxed 13 defect structures with PBEsol, and then, with r²SCAN+rVV10, the best at each charge that the defect held. A relaxation stops, often at its first step in the second functional, once it is predicted to gain under 4 meV more in the first or 8 meV in the second, and that gain is counted. One that runs out of steps may have up to 50 meV left. The size correction (after Kumagai and Oba) uses a static permittivity of 10 to 33 by axis.", "Only its likeliest places were calculated, so a lower one may have been missed. Only the nearest neighbours are listed, so longer bonds may be left out.", "The remaining notes are on the crystal's structure and ground state.", "The ground state's two gaps alone don't show whether spin–orbit coupling has inverted the bands.", "Without spin–orbit coupling, the gap in r²SCAN+rVV10 of a compound of Pb, Bi or Po can be far wider than the real one, as it is in PbTe and Bi₂Te₃.", "With spin–orbit coupling a gap in r²SCAN+rVV10 is usually too narrow, unless the bands are inverted, so it needn't be nearer the real one than the gap without."], "values": {"host_band_gap_eV": 1.24, "stable_charges": [1, -1], "transition_levels": [{"charges": "+1/-1", "above_valence_band_eV": 0.49, "below_conduction_band_eV": 0.75}]}, "structure": {"cell": {"a": 7.302, "c": 21.84}, "sites": [["Bi", "6c", 0, 0, 0.1671], ["Si", "6c", 0, 0, 0.4471], ["Te", "18f", 0.002, 0.3272, 0.591]], "relaxed_in": "r²SCAN+rVV10", "starting_structure": "a calculated one from the Open Quantum Materials Database"}, "ground_state": {"method": "r²SCAN+rVV10", "program": "our DFT code", "energy_above_hull_meV_per_atom": 0, "magnetic_order": "none"}, "notes_on_the_results": {"notes": ["VASP then ran HSE06 on three of the defect's structures and on the perfect cell, with the atoms held. Those are the states that were stable in r²SCAN or might become so, and the hybrid hasn't tested any other charge. The valence-band top is the perfect cell's highest level, moved by r²SCAN's step from its k-point to the true top, and the gap of 1.2 eV is HSE06's by our DFT code. These values leave out spin–orbit coupling, which narrows the ground state's gap by 0.73 eV.", "As the Fermi level rises through the gap, the defect's charge goes from +1 to −1. (+1/−1) lies 0.49 eV above the valence-band top and 0.75 eV below the conduction-band bottom. It takes more than one electron at once (negative U), and there the charge 0 lies 0.47 eV higher by a hydrogen-like estimate.", "Counting from the valence-band top, the study from r²SCAN+rVV10's energies, in the same gap, has (+1/−1) at 0.41 eV.", "At a charge of +1, it has 2 Te at 1.79 to 2.17 Å. At a charge of −1, it has 1 Si at 1.49 Å."]}, "run_times": {"this_property": ["Our DFT code, r²SCAN single point, 2 runs (10 atoms): 7 s (32 k-points) and 12 s (5×5×5 k-mesh) on 4 vCPUs (AMD EPYC).", "Our DFT code, r²SCAN single point with band energies, 3 runs (10 atoms): from 7 s (32 k-points, bands at 4 k-points) to 21 s (32 k-points, bands at 51 k-points) on 4 vCPUs (AMD EPYC), summing to 38 s.", "Our DFT code, HSE06 single point with band energies (10 atoms, 4×4×4 k-mesh, bands at 2 k-points): 1.7 min on 16 vCPUs (AMD EPYC).", "Our DFT code, r²SCAN DFPT Γ-point phonons, permittivity and Born charges with their ground state (10 atoms, 81 k-points, further k-points of its own for the field's response): 97 s on 16 vCPUs (AMD EPYC).", "pydefect, finite-size charge corrections, 16 runs: 2 to 3 s each on 4 vCPUs (AMD EPYC), summing to 34 s.", "Its runs, timed or not, include those on the perfect crystal, and the semilocal search for the defect's structures."]}}